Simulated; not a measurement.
{"formula": "Rb2BaPu2O7", "space_group": "I4/mmm", "property": "a calculation that gave no result", "of": {"calculation": "a fit to the energies of spin orders", "settings": {"transition": "Néel"}}, "method": {"name": "a fit to the energies of spin orders, for the crystal as relaxed in r²SCAN+U (U = 1 eV on Pu)", "program": "The DFT code for the ground state"}, "notes": ["The remaining notes are on the crystal's structure and ground state.", "r²SCAN+U can choose the wrong magnetic order, or give one to a crystal that really has none."], "caution": "The crystal's structure or ground state is in some doubt; see the notes after the results.", "structure": {"cell": {"a": 4.356, "c": 22.578}, "sites": [["Rb", "4e", 0, 0, 0.1913], ["Ba", "2a", 0, 0, 0], ["Pu", "4e", 0, 0, 0.4044], ["O", "2b", 0, 0, 0.5], ["O", "4e", 0, 0, 0.3173], ["O", "8g", 0, 0.5, 0.0873]], "relaxed_in": "r²SCAN+U (U = 1 eV on Pu)", "starting_structure": "a calculated one from the Alexandria database"}, "ground_state": {"method": "r²SCAN+U", "program": "dft", "energy_above_hull_meV_per_atom": 0, "magnetic_order": "antiferromagnetic"}, "notes_on_the_results": {"notes": ["Its orbitals are filled differently from cell to cell, so other orders of its spins wouldn't differ by their spins alone.", "The remaining notes are on the crystal's structure and ground state.", "The ground state's moments on plutonium are the spins alone, without the orbital moments that spin–orbit coupling brings. The real moments on plutonium, and their order, may be quite different, or they may vanish.", "An order of the f orbitals shifts atoms by up to 0.04 Å, which is averaged out in the structure that is given."]}}